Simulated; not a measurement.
{"formula": "Hg4AsI5", "space_group": "Cmce", "property": "band gap", "method": {"name": "HSE06, without phonons or spin–orbit coupling, but for the values that name the coupling", "program": "dft", "known_error": "In our tests on 150 semiconductors to which it gave 1 to 4 eV, HSE06 missed the measured gap by 0.3 eV on average, and was up to about 1 eV too narrow in ionic ones."}, "notes": ["The change that spin–orbit coupling makes to the gap is from HSE06 made self-consistent with it.", "HSE06's band edges weren't searched for again with the coupling, so its gap with that may really be narrower.", "In our tests on 16 gaps under 4 eV, HSE06 with the coupling was 0.2 eV narrower than measured on average, and it can be 1 eV narrower in an ionic crystal."], "caution": "The crystal's structure or ground state is in some doubt; see the notes after the results.", "values": {"band_gap_eV": 1.83, "gap_type": "direct", "valence_top_at": "Γ", "conduction_bottom_at": "Γ", "least_direct_gap_eV": 1.83, "band_gap_with_spin_orbit_eV": 1.63, "least_direct_gap_with_spin_orbit_eV": 1.63}, "structure": {"cell": {"a": 11.957, "b": 12.147, "c": 19.919}, "sites": [["Hg", "8f", 0, 0.0565, 0.1704], ["Hg", "8f", 0, 0.2324, 0.3285], ["Hg", "16g", 0.1647, 0.1045, 0.6724], ["As", "8f", 0, 0.105, 0.7507], ["I", "8e", 0.25, 0.1427, 0.25], ["I", "8f", 0, 0.0715, 0.4192], ["I", "8f", 0, 0.2168, 0.0795], ["I", "16g", 0.178, 0.111, 0.9217]], "relaxed_in": "r²SCAN+rVV10", "starting_structure": "a calculated one from the Materials Project"}, "ground_state": {"method": "r²SCAN+rVV10", "program": "dft", "energy_above_hull_meV_per_atom": 0, "band_gap_eV": 1.35, "band_gap_with_spin_orbit_eV": 1.19, "magnetic_order": "none"}, "notes_on_the_results": {"notes": ["The remaining notes are on the crystal's structure and ground state.", "The ground state's band edges weren't searched for again with spin–orbit coupling, so its gap with that may be too wide."]}, "run_times": {"this_property": ["HSE06 single point (40 atoms, 4 k-points): 25 s on 32 vCPUs (Intel Xeon).", "HSE06+SOC single point (40 atoms, 4 k-points): 5.8 min on 32 vCPUs (Intel Xeon).", "Together these used 3.3 vCPU-hours."]}}